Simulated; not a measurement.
{"step": "MoO2(HBr)(NH2)* → MoO2(NH2)* + HBr*", "face": "β-Mo₂N(001)", "about": "Part of a network of reactions for the thermal atomic layer deposition of Mo2N on itself. The slab was cut from the crystal at rev-vdW-DF2's lattice (a = 4.244, c = 7.987 Å), and is 10.3 Å thick, with its lowest 67% of atoms held and Mo and N outermost. In rev-vdW-DF2 it had the lowest surface energy of 12 endings with the film's own formula, of 8 low-index faces that aren't polar, each in its smallest cell. In rev-vdW-DF2's tests of this slab with Cl, CO and an adatom, a finer k-mesh than the energies' moved an energy of adsorption by up to 0.03 eV (1.3%), a wider cell (where the site was the same) by 0.01 eV (0.4%), and more held layers by 0.01 eV (0.6%), where the percentages are of those energies' mean size. In rev-vdW-DF2 3.5% of the bulk crystal's phonon modes are imaginary, down to 125i cm⁻¹, so it may distort, though this slab didn't. By that functional's static energies this ending would take up more N wherever the film is stable, so a lone fragment here binds to a face that would probably be partly covered. Vibrations are taken on a rigid slab, so by the reduced mass the stretch of a bond to one of its N, other than H's, can be a quarter or more too low. The film is taken to be this form of the crystal, though it may grow in another, or be amorphous.", "method": "Plane-wave PAW DFT in our DFT code. rev-vdW-DF2 made the structures and vibrations, from starts that learned potentials proposed, and r²SCAN+rVV10, optB88-vdW and RPBE are single points on those structures. optB88-vdW is close kin to rev-vdW-DF2, so their agreement shows little, and RPBE has no dispersion, so it binds large fragments too weakly. A star marks what is adsorbed. Each fragment is alone in its cell on a clean face, where a film that grows is crowded and rough. Energies are electronic, with no zero-point energy unless they say so. The slab is Mo72N36, with its lowest 72 atoms held, in a cell of 1.08 nm² by 27.5 Å, with a dipole correction. Its k-mesh is 2×2 shifted for structures and 3×3 shifted for energies, which are extrapolated from a Gaussian smearing of 0.2 eV. Each energy had a search for lower electronic states. rev-vdW-DF2's also tested for a magnet, and the other methods have spin only where it found one. Wavenumbers are with the slab held still, so by the reduced mass the stretch of a bond to one of its atoms is too low, by up to about half where that atom is much the lighter. Reactants and products are each at their lowest found, and apart, from runs that aren't among those timed here. Atoms count as bonded within 1.22 times the sum of their covalent radii plus 0.1 Å, and hollows of different stacking aren't told apart.", "search": "The learned potential PET-MAD began 36 scans and 80 guesses with the bonds half made, and refined the lowest. Another learned potential climbed from 32 copies of the lowest tops. DFT tried 1 of the lowest paths, and a lower one may exist. Moves between sites and conformers are taken to be faster than the step. One calculator jumped between all these structures, which is the likely cause of any warning on its trajectory's energy.", "known_errors": ["Against 15 barriers of small molecules on Ru, Rh, Ir and NiAl, derived from measurements (three are those of functionals that match molecular beams, one of them RPBE), the mean absolute error was 0.41 eV (46% of the mean size) in rev-vdW-DF2, 0.50 (55%) in r²SCAN+rVV10, 0.35 (39%) in optB88-vdW and 0.16 (18%) in RPBE. On average rev-vdW-DF2 put the 7 from the gas 0.56 eV (77%) too low, the 5 splittings on the surface 0.29 eV (31%) too low and the 3 recombinations 0.28 eV (22%) too high. In rev-vdW-DF2, 29 differences between them of over 0.2 eV (0.87 on average) were 58% off, and 86% had the right sign. So rev-vdW-DF2 missed our pass mark (0.2 eV and 25%, with differences under 50% off and 85% right in sign). RPBE met it. Trends between faces are barely tested. No measured case had a halogen, a precursor or a large ligand, or was on Mo or a silicide.", "In all 26 whole reactions that were checked against tabulated enthalpies (of metal halides, carbonyls and RuO₄), all four methods put the way from the gaseous precursor to the film too far uphill, by a mean 1.6 to 1.9 eV a molecule (47% to 57% of the mean size). Their spread doesn't show this error, and how it's shared among the steps is unknown.", "A random 162 steps were searched again on PET-MAD alone, about three times as hard and from another seed. In rev-vdW-DF2 its top was over 0.1 eV lower (about 14% of a typical barrier) in 24, and that much higher in 11. Only 10 of the lower ones were converged saddles that lead to the products, and those were at most 0.5 eV lower.", "As a test of the program alone, VASP made r²SCAN+rVV10 single points on the same structures for 1099 steps of smaller fragments without spin. Its barriers differed from our DFT code's by a mean 0.004 eV (0.6% of their mean size), and by at most 0.03."], "outcome": "On the lowest proposed path DFT couldn't converge this step's saddle, so the barrier is only an estimate, which may be too high or too low. The top is no stationary point: DFT relaxed it with its reacting coordinates held where PET-MAD's path was highest, and with springs on any other bond within the adsorbate that was about to part. Its distances from the slab were held too, as a first relaxation slid away from that point or was otherwise unsound. ", "reaction_energy_eV": {"rev-vdW-DF2": -0.08, "r²SCAN+rVV10": -0.07, "optB88-vdW": -0.06, "RPBE": -0.06, "range": "0.02 eV, of values near zero (0.02 eV without RPBE)", "signs": "agree"}, "in_rev-vdW-DF2": {"apart": {"MoO2(HBr)(NH2)*": "Mo to 4 Mo; N to 1 Mo; O to 1 Mo (×2)", "MoO2(NH2)*": "Mo to 4 Mo; N to 1 Mo; O to 1 Mo (×2)", "HBr*": "Br to 1 Mo"}, "at_the_top": {"bonds_to_the_slab_Å": {"Mo1–Mo(s)": [2.66, 2.7, 2.82, 2.97], "N4–Mo(s)": [2.18], "O7–Mo(s)": [2.01], "O8–Mo(s)": [2.02]}, "own_bonds_Å": {"Br2–H3": 1.47, "Mo1–N4": 2.13, "N4–H5": 1.03, "N4–H6": 1.02, "Mo1–O7": 1.81, "Mo1–O8": 1.84}, "bader_charge_e": -1.11, "bader_charges_e": {"Mo1": 1.41, "Br2": -0.19, "H3": 0.08, "N4": -1.2, "H5": 0.36, "H6": 0.36, "O7": -0.93, "O8": -0.99}, "work_function_eV": {"clean": 4.15, "with_it": 3.79}, "d_band_centre_of_the_bonded_atoms_when_clean_eV": -0.3, "largest_move_of_a_slab_atom_Å": 0.15, "wavenumbers_cm-1": "19i 15 29 105 128 174 203 208 221 245 289 369 407 445 519 597 704 718 730 744 1490 2125 3348 3434", "structure_Å": "Mo1 0.00 0.00 1.67; Br2 2.45 2.68 2.80; H3 2.26 2.53 4.25; N4 -1.15 1.76 2.00; H5 -1.99 1.60 2.58; H6 -0.71 2.63 2.30; O7 -1.40 -1.15 1.74; O8 1.53 -1.01 1.86; Mo(s) -1.42 -1.24 -0.26; Mo(s) 1.51 1.64 -0.30; Mo(s) -1.36 1.66 -0.17; Mo(s) 1.53 -1.21 -0.15"}}, "notes": ["Past the top further bonds part, to give MoO2(NH2)* + Br* + H*, so the path doesn't end at the equation's products, and any backward rate follows only from detailed balance."], "run_times": ["a search for a fragment's poses with the learned potential PET-MAD (116 atoms): 2,240 s on 16 vCPUs (AMD EPYC).", "a search for a step's saddles with the learned potential PET-MAD (116 atoms): 3,217 s on 16 vCPUs (AMD EPYC).", "rev-vdW-DF2 search for a saddle and its ends in our DFT code, with the learned potential PET-MAD choosing the steps (116 atoms): 6,015 s on 16 vCPUs (AMD EPYC).", "rev-vdW-DF2 relaxation of a slab in our DFT code (108 atoms): 56 s on 16 vCPUs (AMD EPYC).", "rev-vdW-DF2 single point on a slab in our DFT code, with a search for lower electronic states, 3 runs (108 to 116 atoms): 31 to 1,487 s each on 16 vCPUs (AMD EPYC, Intel Xeon).", "r²SCAN+rVV10 single point on a slab in our DFT code, with a search for lower electronic states, 2 runs (108 to 116 atoms): 227 to 271 s each on 16 vCPUs (AMD EPYC, Intel Xeon).", "optB88-vdW single point on a slab in our DFT code, with a search for lower electronic states, 2 runs (108 to 116 atoms): 95 to 151 s each on 16 vCPUs (AMD EPYC, Intel Xeon).", "RPBE single point on a slab in our DFT code, with a search for lower electronic states, 2 runs (108 to 116 atoms): 68 to 122 s each on 16 vCPUs (AMD EPYC, Intel Xeon).", "searches for saddles and their ends with a learned potential, and not DFT (116 atoms): 30 s on one shared H100.", "rev-vdW-DF2 relaxation of a held top in our DFT code, with the learned potential PET-MAD choosing the steps (116 atoms): 175 s on 16 vCPUs (AMD EPYC).", "rev-vdW-DF2 force constants of an adsorbate by finite differences in our DFT code, 2 runs (116 atoms): 926 to 2,244 s each on 16 vCPUs (Intel Xeon)."]}